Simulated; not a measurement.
{"formula": "KZnF3", "space_group": "Pm-3m", "property": "the elastic constants, and the bulk, shear and Young's moduli, in a hybrid", "method": {"name": "small strains in a hybrid, starting from the crystal as relaxed in r²SCANh", "program": "dft", "run_in": "r²SCANh", "as_run": ["The DFT code strained the relaxed crystal in r²SCANh. Its stresses are corrected for a coarse k-mesh by runs of r²SCAN."], "in_general": "The crystal is strained slightly along each independent direction, in the hybrid that relaxed it and its own magnetic order. Each cell's atoms are relaxed on a coarse k-mesh, and r²SCAN's change of stress on a fine one corrects for that, except in a magnetic or correlated insulator, or where a strain nearly closes r²SCAN's gap. The moduli are Hill's means at 0 K. The DFT code relaxes the crystal and each strained cell's atoms, and gives the stresses. Our own scripts combine them and fit the constants."}, "notes": ["The DFT code strained the relaxed crystal in r²SCANh. Its stresses are corrected for a coarse k-mesh by runs of r²SCAN."], "values": {"bulk_modulus_in_GPa": 86, "shear_modulus_in_GPa": 41, "Young's_modulus_in_GPa": 106}, "structure": {"cell": {"a": 4.037}, "sites": [["K", "1a", 0, 0, 0], ["Zn", "1b", 0.5, 0.5, 0.5], ["F", "3c", 0, 0.5, 0.5]], "relaxed_in": "r²SCANh", "starting_structure": "a measured one from the Crystallography Open Database"}, "notes_on_the_results": {"notes": ["Elastic constants in GPa (atoms relaxed under strains of about 1%): C₁₁ = 148, C₁₂ = 55.3, C₄₄ = 37.8.", "A polycrystal, by Hill's mean: bulk modulus 86.1 GPa, shear modulus 41.0 GPa, Young's modulus 106 GPa, Poisson's ratio 0.29.", "Held at r²SCANh's lattice and not its own, and with its atoms relaxed, r²SCAN gives a bulk modulus of 87.3 GPa and a shear modulus of 40.6 GPa."]}, "run_times": {"this_calculation": ["r²SCAN relaxation in a fixed cell for the elastic constants, 3 runs (5 atoms, 7×7×7 k-mesh, 1 step): 5 to 8 s each on 4 vCPUs, summing to 19 s.", "r²SCANh relaxation in a fixed cell for the elastic constants, 2 runs (5 atoms, 54 k-points, 1 step): 10 to 14 s each on 16 vCPUs (Intel Xeon).", "r²SCAN single point for the elastic constants, 4 runs (5 atoms): from 1 s (54 k-points) to 5 s (7×7×7 k-mesh) on 4 vCPUs, summing to 11 s.", "Together these used 8.4 vCPU-minutes."]}}